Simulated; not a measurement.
{"formula": "C11H9F2N3O2", "space_group": "P2_1", "property": "refractive index and optical absorption", "method": {"name": "r²SCAN+rVV10 by independent particles, moved to HSE06's gap, without excitons, local fields, phonons or spin–orbit coupling", "program": "dft", "known_error": "In our tests on three crystals of molecules or rare-gas atoms the refractive index was 6 to 9% too high, partly because their relaxed cells are denser than the measured ones."}, "notes": ["The onsets rest on HSE06's gap, which is too narrow in such crystals, and leave out excitons, which lower a real edge and so take back much of that error, or reverse it. In our two tests, that gap lay 0.3 and 0.4 eV above the measured edge of absorption.", "Coordinates of k are in the reciprocal axes of the conventional cell.", "The remaining notes are on the crystal's structure and ground state.", "In a crystal of molecules, the gap in r²SCAN+rVV10 was typically 35 to 45% narrower than by G₀W₀ in our tests."], "values": {"refractive_index_at_long_wavelengths": 1.7, "electronic_permittivity": 2.91, "refractive_index_at_589_nm": 1.74, "refractive_index_at_589_nm_by_polarisation": {"at 39° from a": 1.73, "along b": 1.74, "at 37° from c": 1.75}, "birefringence_at_long_wavelengths": 0.019, "birefringence_at_589_nm": 0.019, "abbe_number": 30, "onset_of_direct_absorption_at_1_per_μm_eV": 5.15, "onset_above_band_gap_eV": 0.01, "onset_of_direct_absorption_at_10_per_μm_eV": 5.49, "direct_absorption_at_589_nm_per_μm": 0, "efficiency_of_an_ideal_solar_cell_0.5_μm_thick_by_direct_absorption_percent": 0.0}, "structure": {"cell": {"a": 8.331, "b": 5.188, "c": 11.984, "beta": 91.9}, "sites": [["C", "2a", 0.0249, -0.0023, 0.1136], ["C", "2a", 0.0357, 0.6965, 0.8222], ["C", "2a", 0.064, 0.3868, 0.2231], ["C", "2a", 0.1718, 0.8675, 0.4507], ["C", "2a", 0.188, 0.9956, 0.0963], ["C", "2a", 0.2259, 0.3739, 0.2025], ["C", "2a", 0.2938, 0.1811, 0.1389], ["C", "2a", 0.3008, 0.1922, 0.5566], ["C", "2a", 0.342, 0.2867, 0.6688], ["C", "2a", 0.4343, 0.5, 0.6961], ["C", "2a", 0.4692, 0.1732, 0.1168], ["H", "2a", 0.0159, 0.5424, 0.2717], ["H", "2a", 0.0518, 0.3496, 0.9228], ["H", "2a", 0.0867, 0.7141, 0.4667], ["H", "2a", 0.1201, 1.0096, 0.3928], ["H", "2a", 0.1629, 0.7089, 0.8079], ["H", "2a", 0.2808, 0.7865, 0.4175], ["H", "2a", 0.4931, 0.6422, 0.646], ["H", "2a", 0.4896, 0.105, 0.0327], ["H", "2a", 0.477, 0.8633, 0.873], ["O", "2a", 0.2074, 0.9829, 0.5582], ["O", "2a", 0.3474, 0.2935, 0.4721], ["N", "2a", 0.3009, 0.1667, 0.7647], ["N", "2a", 0.3629, 0.2933, 0.849], ["N", "2a", 0.4442, 0.4962, 0.8078], ["F", "2a", 0.2507, 0.8055, 0.0346], ["F", "2a", 0.3245, 0.5583, 0.2448]], "relaxed_in": "r²SCAN+rVV10", "starting_structure": "a measured one from the Crystallography Open Database"}, "ground_state": {"method": "r²SCAN+rVV10", "program": "dft", "energy_above_hull_meV_per_atom": 339, "magnetic_order": "none"}, "notes_on_the_results": {"notes": ["Every transition is moved up by 0.94 eV, which makes the least direct gap 5.15 eV, as in HSE06. That is also its band gap, to within 0.02 eV.", "The transition across r²SCAN+rVV10's least direct gap, at a point near k = (0.31, 0.42, 0.44), is weak: its Kane energy 2|p|²/m is 0.03 eV, as a mean over polarisations. Several states lie at each end, and the Kane energy is summed over those at one end. The first transition at that point whose mean Kane energy is 1 eV or more lies 0.39 eV higher.", "Some polarisation reaches 1 per μm at 5.15 eV, and at 5.46 eV all of them do, a spread of 0.31 eV. The first polarisation lies at 21° from c and the last at 4° from a, 75° apart. In between, the strongest absorption falls back to 1.1 per μm, at 5.28 eV.", "Up to 12 eV, the mean ε₂, smoothed by 0.1 eV, has peaks of 6.2 at 6.0 eV, 5.3 at 6.4 eV and 4.6 at 6.7 eV.", "The remaining notes are on the crystal's structure and ground state.", "Its volume ends 7% smaller than in the measured structure from which it began. The calculation leaves out thermal and zero-point expansion."]}, "run_times": {"this_property": ["HSE06 single point with band energies (54 atoms, 12 k-points, bands at 8 k-points): 73 s on 16 vCPUs (Intel Xeon).", "r²SCAN+rVV10 single point with independent-particle optics (54 atoms, 36 k-points, 18-point k-mesh for the optics, 222 bands, k·p interpolation between the k-points): 34 s on 16 vCPUs (Intel Xeon).", "r²SCAN+rVV10 single point with independent-particle optics (54 atoms, 36 k-points, 1 k-point for the optics, 81 empty bands): 64 s on 16 vCPUs (Intel Xeon).", "Together these used 46 vCPU-minutes."]}}